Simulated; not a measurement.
{"formula": "U4Re7Si6", "space_group": "Im-3m", "property": "phonon spectrum", "method": {"name": "harmonic phonons by finite displacements in r²SCAN", "program": "The DFT code for the forces and phonopy 4.13 for the interpolation, with our own scripts for the force constants and sums", "known_error": "In our tests on crystals that r²SCAN makes magnetic metals, the highest optical frequency at Γ, without any longitudinal shift, was typically 4% from the measured one and at worst 19% (12 crystals), but it gave a stable ferromagnet (hcp Co) a large imaginary mode in two programs."}, "notes": ["The force constants are from frozen waves at 3 distinct wavevectors, on a superlattice that is at least 14 Å across.", "The electrons are smeared by 0.15 eV, which weakens any anomaly that comes from the Fermi surface.", "The sums over the modes are given whether or not the crystal survives to each temperature, and leave out anharmonicity, thermal expansion, the electrons' part and the spins' part.", "The k-points can move a metal's low modes far: in our tests a denser mesh raised one by half in one metal, and made a large imaginary one real in another.", "The spectrum is that of this magnetic state, and weak moments that the real metal lacks could hide an instability.", "An instability that the Fermi surface causes between the calculated wavevectors could be missed, as could a weak one to a uniform strain.", "The Debye temperature is that of a Debye spectrum with the same mean frequency, and can lie far from the usual one, which rests on the sound waves.", "The dispersion's lines are in the reciprocal axes of the conventional cell, and run from Γ up to the wave that doubles the primitive cell. A point with * is interpolated, which is least sure for the lowest branches, and can make a real mode imaginary.", "The vibrations are calculated without spin–orbit coupling, which can shift them with such heavy atoms.", "The remaining notes are on the crystal's structure and ground state.", "A partly filled 5f shell has several states in r²SCAN, and a calculation can end in one that is up to 0.1 eV per atom above the lowest, with another gap and another ranking of the magnetic orders. In our tests, r²SCAN's volumes for metals with moments on uranium ran from 4% too small to 7% too large.", "DFT can miss strong correlation in the 5f bands of uranium, so the real states at the Fermi level may be quite different.", "r²SCAN can give a metal moments that are too large, or that the real one lacks, and can choose the wrong order."], "caution": "The crystal's structure or ground state is in some doubt; see the notes after the results.", "values": {"has_imaginary_modes": false, "highest_frequency_cm-1": 376, "optical_frequencies_at_gamma_cm-1": [82, 82, 82, 100, 107, 107, 107, 117, 117, 117, 122, 122, 136, 136, 136, 143, 143, 143, 148, 148, 148, 157, 157, 157, 166, 166, 171, 171, 171, 181, 311, 311, 311, 342, 342, 343, 343, 343, 350, 350, 350, 351, 351, 351, 356, 356, 356, 376], "frequencies_at_zone_boundary_cm-1": {"N": [65, 73, 76, 76, 88, 93, 95, 95, 101, 111, 114, 115, 119, 119, 125, 125, 134, 134, 135, 138, 142, 143, 144, 150, 155, 157, 161, 162, 165, 166, 166, 168, 172, 310, 316, 331, 333, 335, 345, 346, 346, 348, 350, 351, 352, 353, 353, 354, 354, 354, 360], "H": [80, 80, 80, 96, 96, 96, 100, 100, 100, 104, 104, 104, 110, 116, 116, 116, 144, 144, 144, 146, 146, 146, 146, 146, 157, 157, 157, 163, 163, 163, 168, 168, 178, 311, 311, 311, 341, 341, 346, 346, 346, 348, 348, 348, 348, 348, 348, 356, 356, 356, 364]}, "dispersion_cm-1": {"(ζ, 0, 0)": {"ζ = 0": [0, 0, 0, 82, 82, 82, 100, 107, 107, 107, 117, 117, 117, 122, 122, 136, 136, 136, 143, 143, 143, 148, 148, 148, 157, 157, 157, 166, 166, 171, 171, 171, 181, 311, 311, 311, 342, 342, 343, 343, 343, 350, 350, 350, 351, 351, 351, 356, 356, 356, 376], "ζ = 1/2*": [54, 54, 78, 78, 89, 90, 103, 103, 103, 107, 110, 116, 122, 123, 123, 129, 129, 133, 135, 135, 144, 147, 150, 150, 155, 160, 160, 163, 163, 164, 167, 171, 174, 310, 310, 323, 335, 341, 345, 346, 346, 349, 349, 351, 351, 351, 353, 353, 354, 354, 366], "ζ = 1": [80, 80, 80, 96, 96, 96, 100, 100, 100, 104, 104, 104, 110, 116, 116, 116, 144, 144, 144, 146, 146, 146, 146, 146, 157, 157, 157, 163, 163, 163, 168, 168, 178, 311, 311, 311, 341, 341, 346, 346, 346, 348, 348, 348, 348, 348, 348, 356, 356, 356, 364]}, "(ζ, ζ, 0)": {"ζ = 0": [0, 0, 0, 82, 82, 82, 100, 107, 107, 107, 117, 117, 117, 122, 122, 136, 136, 136, 143, 143, 143, 148, 148, 148, 157, 157, 157, 166, 166, 171, 171, 171, 181, 311, 311, 311, 342, 342, 343, 343, 343, 350, 350, 350, 351, 351, 351, 356, 356, 356, 376], "ζ = 1/4*": [39, 41, 67, 79, 83, 89, 94, 103, 104, 110, 111, 115, 121, 123, 128, 128, 131, 133, 137, 139, 146, 147, 149, 154, 155, 155, 156, 166, 166, 167, 169, 169, 177, 310, 313, 318, 339, 340, 344, 345, 345, 350, 350, 351, 351, 352, 353, 354, 354, 355, 369], "ζ = 1/2": [65, 73, 76, 76, 88, 93, 95, 95, 101, 111, 114, 115, 119, 119, 125, 125, 134, 134, 135, 138, 142, 143, 144, 150, 155, 157, 161, 162, 165, 166, 166, 168, 172, 310, 316, 331, 333, 335, 345, 346, 346, 348, 350, 351, 352, 353, 353, 354, 354, 354, 360]}, "(ζ, ζ, ζ)": {"ζ = 0": [0, 0, 0, 82, 82, 82, 100, 107, 107, 107, 117, 117, 117, 122, 122, 136, 136, 136, 143, 143, 143, 148, 148, 148, 157, 157, 157, 166, 166, 171, 171, 171, 181, 311, 311, 311, 342, 342, 343, 343, 343, 350, 350, 350, 351, 351, 351, 356, 356, 356, 376], "ζ = 1/2*": [77, 77, 77, 86, 86, 91, 91, 91, 100, 106, 106, 106, 124, 124, 124, 125, 125, 140, 140, 140, 140, 140, 140, 148, 158, 161, 161, 165, 165, 165, 166, 166, 166, 316, 316, 333, 333, 333, 345, 345, 345, 352, 352, 352, 352, 352, 352, 352, 355, 355, 355], "ζ = 1": [80, 80, 80, 96, 96, 96, 100, 100, 100, 104, 104, 104, 110, 116, 116, 116, 144, 144, 144, 146, 146, 146, 146, 146, 157, 157, 157, 163, 163, 163, 168, 168, 178, 311, 311, 311, 341, 341, 346, 346, 346, 348, 348, 348, 348, 348, 348, 356, 356, 356, 364]}}, "density_of_states": {"bin_width_cm-1": 20, "percent_of_modes": [0, 0, 1, 5, 8, 10, 14, 12, 13, 0, 0, 0, 0, 0, 0, 4, 5, 25, 2]}, "mean_frequency_cm-1": 203, "mean_frequency_by_element_cm-1": {"U": 111, "Re": 145, "Si": 332}, "debye_temperature_of_the_mean_frequency_K": 390, "widest_gap_cm-1": 129, "branch_groups": [{"branches": 33, "range_cm-1": [0, 181], "kinetic_energy_percent": {"Re": 61, "U": 36}}, {"branches": 18, "range_cm-1": [310, 376], "kinetic_energy_percent": {"Si": 95}}], "zero_point_energy_meV_per_atom": 37.8, "vibrational_free_energy_meV_per_atom": {"50 K": 37, "100 K": 34, "200 K": 18, "298 K": -9, "600 K": -132, "1000 K": -355}, "vibrational_entropy_J_per_K_mol_atoms": {"50 K": 2.7, "100 K": 9.6, "200 K": 21.7, "298 K": 30.3, "600 K": 46.8, "1000 K": 59.4}, "isochoric_heat_capacity_J_per_K_mol_atoms": {"50 K": 6.3, "100 K": 13.8, "200 K": 20.4, "298 K": 22.7, "600 K": 24.3, "1000 K": 24.7}, "isochoric_specific_heat_at_298_K_J_per_g_K": 0.159, "mean_on_site_force_constant_N_per_m": {"U": 197, "Re": 257, "Si": 187}, "rms_displacement_along_one_axis_at_298_K_Å": {"U": 0.058, "Re": 0.052, "Si": 0.063}, "rms_displacement_along_one_axis_at_0_K_Å": {"U": 0.027, "Re": 0.026, "Si": 0.044}}, "structure": {"cell": {"a": 8.224}, "sites": [["U", "8c", 0.25, 0.25, 0.25], ["Re", "2a", 0, 0, 0], ["Re", "12d", 0.25, 0, 0.5], ["Si", "12e", 0.3115, 0, 0]], "relaxed_in": "r²SCAN", "starting_structure": "a measured one from the Crystallography Open Database"}, "ground_state": {"method": "r²SCAN", "program": "dft", "energy_above_hull_meV_per_atom": 0, "magnetic_order": "ferromagnetic"}, "notes_on_the_results": {"notes": ["The zone's boundary is listed only where a wave doubles the cell. The softest mode there has 61% of its kinetic energy on U and 34% on Re. U moves furthest.", "The forces are those of its calculated ferromagnetic order at 0 K.", "The remaining notes are on the crystal's structure and ground state.", "The ground state's moments on uranium are the spins alone, without the orbital moments that spin–orbit coupling brings. The real moments on uranium, and their order, may be quite different, and in many such metals they vanish.", "Spin–orbit coupling takes the ground state's density of states at the Fermi level from 0.51 to 0.61 per eV per atom.", "Spin–orbit coupling takes the ground state's largest spin moment from 0.75 to 0.51 μB."]}, "run_times": {"this_property": ["r²SCAN single point, 19 runs (spin-polarised): from 64 s (17 atoms, 432 k-points) to 76 min (34 atoms, 6×6×6 k-mesh) on 16 vCPUs (Intel Xeon), summing to 12 h.", "phonopy, phonon spectrum and thermal properties from given force constants (17 atoms): 2 s on 4 vCPUs (AMD EPYC).", "phonopy, phonon density of states from given force constants (17 atoms): 2 s on 4 vCPUs (AMD EPYC).", "phonopy, phonon dispersion from given force constants (17 atoms): 2 s on 4 vCPUs (AMD EPYC).", "Together these used 188 vCPU-hours."]}}